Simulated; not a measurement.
{"formula": "La2Cu4AgAl3", "space_group": "P-4m2", "property": "plasma frequency and Fermi velocity", "method": {"name": "r²SCAN", "program": "The DFT code and BoltzTraP2 26.3.1", "known_error": "In our tests on 28 metals, its plasma frequencies missed the measured ones by 13% in the median and were mostly too high, most of all in the magnets Fe and FeSn, at 1.7 and 2.6 times the measured."}, "notes": ["BoltzTraP2 interpolated the bands from 1768 irreducible k-points. The sums over the Fermi surface are at 300 K, without spin–orbit coupling. The plasma frequency is Drude's, unscreened. All electrons are taken to have one mean free path λ, which isn't calculated. Correlations that make electrons heavier are left out."], "values": {"plasma_frequency_eV": 4.11, "rms_fermi_velocity_1e5_m_per_s": 4.39, "resistivity_times_mean_free_path_1e-16_ohm_m2": 13.9, "lowest_plasma_frequency_eV": 3.33, "highest_plasma_frequency_eV": 4.45, "resistivity_times_mean_free_path_along_best_axis_1e-16_ohm_m2": 11.9, "resistivity_times_mean_free_path_along_worst_axis_1e-16_ohm_m2": 21.6}, "structure": {"cell": {"a": 4.375, "c": 9.928}, "sites": [["La", "2g", 0, 0.5, 0.2449], ["Cu", "1a", 0, 0, 0], ["Cu", "1b", 0.5, 0.5, 0], ["Cu", "2g", 0, 0.5, 0.6351], ["Ag", "1c", 0.5, 0.5, 0.5], ["Al", "1d", 0, 0, 0.5], ["Al", "2g", 0, 0.5, 0.882]], "relaxed_in": "r²SCAN", "starting_structure": "a calculated one from the Alexandria database"}, "ground_state": {"method": "r²SCAN", "program": "dft", "energy_above_hull_meV_per_atom": 84, "magnetic_order": "none"}, "notes_on_the_results": {"notes": ["The plasma frequency is 4.45 eV in the ab plane and 3.33 along c, with a root mean square of 4.11. On their own k-mesh, these sums have 0.64 states per eV and atom at the Fermi level.", "The resistivity times λ is 11.9 × 10⁻¹⁶ Ω m² in the ab plane and 21.6 along c, with a harmonic mean of 13.9."]}, "run_times": {"this_property": ["r²SCAN single point with band energies (10 atoms, 256 k-points, bands at 50 k-points): 27 s on 4 vCPUs (AMD EPYC).", "r²SCAN single point with band energies, 9 runs (10 atoms, 256 k-points): from 10 s (bands at 276 k-points) to 40 s (bands at 884 k-points) on 16 vCPUs, summing to 3.7 min.", "BoltzTraP2, band interpolation and Boltzmann transport, 5 runs (10 atoms, 8 bands): from 4 s (50 irreducible k-points) to 29 s (1,768 irreducible k-points) on 4 vCPUs (AMD EPYC), summing to 50 s.", "Together these used 65 vCPU-minutes."]}}